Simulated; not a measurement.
{"subject": "Segregation of H as an interstitial, at charge 0, to the Σ3 (112)[1-10] symmetric tilt boundary of Si (diamond)", "series": ["Guests as interstitials at the Σ3 (112)[1-10] symmetric tilt boundary of Si (diamond), in which the guest or its charge changes", "H as an interstitial, at charge 0, at the grain boundaries of Si (diamond), in which the boundary changes"], "method": "Plane-wave PAW r²SCAN, at a cutoff of 510 eV, with no spin–orbit coupling, zero-point energy or entropy. The periodic cell has 224 sites and one guest for every 1.45 nm² of the boundary, 10.2 Å from its images. Its size is fixed, and its second boundary is 15.9 Å away. The learned potential PET-MAD proposed forms at the boundary from 90 starts. r²SCAN relaxed 9 of those forms, mostly the likeliest to be lowest, and then 7 distortions of its lowest. The perfect crystal, in a cell of 216 sites, was searched likewise. Throughout, the perfect crystal included, the guest is an added atom. It may prefer another sort of site, which isn't compared here. The boundary has more symmetry than the whole cell, so some of the forms that were relaxed may be near copies. Only the lowest of any that match is listed. A guest beside a vacancy wasn't tried, and a large one may lie lower there. Relaxations ran to 0.015 eV/Å, looser than the program's default, on 3 k-points with a Gaussian smearing of 0.01 eV. Each energy is a single point, with a search for lower electronic states, extrapolated to no smearing. The other cells' meshes are about as dense. The other methods are such single points on r²SCAN's lowest structures, scaled to their own volume of Si: HSE06 (480 eV, lengths × 0.999), DD-PBE0 (480 eV, lengths × 1.0024) and PBEsol (480 eV, lengths × 0.9978). DD-PBE0 is the dielectric-dependent hybrid, with 8.5% of exact exchange, from r²SCAN's ε∞ of the crystal. The hybrids' search is the program's lighter one, without its test of stability. Levels are one-electron energies, averaged over the k-points and counted from the perfect crystal's valence edge in the same method. Up to four near the gap are listed, if they lie in it or have a fifth of their weight near the guest. Neighbours are an element's atoms up to 1.25 times as far as its nearest. A Bader charge is left out where the program warned that the basins are ill-defined. A segregation energy is a form's energy less that of the guest's lowest form in the perfect crystal, so a negative one means that the boundary binds it. Whether the guest would dissolve or precipitate isn't tested.", "known_errors": "In our tests on 11 cases in semiconductors, twice the area moved the lowest segregation energy by 0.02 eV on average (5% of the mean size, and at most 0.15 eV). Harder searches on other potentials found a form over 0.05 eV lower, in the bulk or at the boundary, in none of 20 random cases.", "lab_check": "Too few measurements could be compared to pass or fail our segregation energies in semiconductors. The mean error of r²SCAN was 0.62 eV for 3 enthalpies in polycrystalline Si (52% of their size, with all of ours too weakly bound). The median of three of our higher-energy boundaries stood for a polycrystal.", "clean_boundary": {"method": "r²SCAN", "crystal": "diamond", "sigma": 3, "disorientation_deg": 60.0, "energy_J_m2": 0.426, "excess_volume_A": 0.39, "work_of_separation_J_m2": 2.94, "roomiest_hole_radius_A": 3.09, "roomiest_hole_radius_in_the_bulk_A": 2.36, "repeat_in_coincidence_cells": 2, "found_by": "A search of 14,208 trials on interatomic potentials, ranked by the learned PET-MAD, varied the grains' slide, the boundary's number of atoms and its repeat, at the crystal's composition. r²SCAN relaxed the lowest candidates, and this is the lowest of those that ended soundly, or the simplest that ties with it.", "potential's_drop_across_each_grain_of_this_cell_V": 0.13}, "gap_of_the_perfect_crystal_eV": {"r²SCAN": 0.77, "HSE06": 1.14, "DD-PBE0": 0.99, "PBEsol": 0.47}, "in_the_perfect_crystal": [{"form": "interstitial", "r²SCAN": {"nearest_site_of_the_clean_cell_A": 1.18, "guest_to_neighbours_A": {"Si": [1.62, 1.62]}, "guest_Voronoi_volume_A3": 18.7, "largest_move_of_the_host_A": 0.44, "guest_Hirshfeld_moment_muB": 0.02, "cell_moment_muB": 1.0, "levels": [{"eV": 0.7, "filling": 1.0, "share_on_the_guest": 0.07, "share_within_3.2_A": 0.43}]}, "HSE06": {"guest_Hirshfeld_moment_muB": 0.02, "levels": [{"eV": 0.95, "filling": 1.0, "share_on_the_guest": 0.07, "share_within_3.2_A": 0.46}]}, "DD-PBE0": {"guest_Hirshfeld_moment_muB": 0.02}, "PBEsol": {"guest_Hirshfeld_moment_muB": 0.01}}, {"form": "interstitial", "r²SCAN": {"nearest_site_of_the_clean_cell_A": 1.79, "guest_to_neighbours_A": {"Si": [1.63]}, "guest_Voronoi_volume_A3": 14.3, "largest_move_of_the_host_A": 0.15, "guest_Bader_charge_e": -0.44, "guest_Hirshfeld_moment_muB": 0.18, "cell_moment_muB": 1.0, "levels": [{"eV": 0.33, "filling": 0.0, "share_on_the_guest": 0.18, "share_within_3.2_A": 0.42}], "above_the_lowest_eV": 0.21}}], "at_the_boundary": [{"form": "interstitial, 1.6 Å from the plane", "r²SCAN": {"nearest_site_of_the_clean_cell_A": 2.49, "guest_to_neighbours_A": {"Si": [1.51]}, "guest_Voronoi_volume_A3": 21.1, "largest_move_of_the_host_A": 0.98, "guest_Bader_charge_e": -0.67, "guest_Hirshfeld_moment_muB": 0.01, "cell_moment_muB": 1.0, "levels": [], "segregation_energy_eV": -0.69}, "HSE06": {"guest_Hirshfeld_moment_muB": 0.01, "levels": []}, "DD-PBE0": {"guest_Hirshfeld_moment_muB": 0.01}, "PBEsol": {"guest_Hirshfeld_moment_muB": 0.01}}, {"form": "interstitial, 2.0 Å from the plane", "r²SCAN": {"nearest_site_of_the_clean_cell_A": 1.18, "guest_to_neighbours_A": {"Si": [1.54]}, "guest_Voronoi_volume_A3": 18.9, "largest_move_of_the_host_A": 0.84, "guest_Bader_charge_e": -0.63, "guest_Hirshfeld_moment_muB": 0.02, "cell_moment_muB": 1.0, "levels": [{"eV": 0.16, "filling": 1.0, "share_on_the_guest": 0.07, "share_within_3.2_A": 0.6}, {"eV": 1.0, "filling": 0.0, "share_on_the_guest": 0.05, "share_within_3.2_A": 0.39}], "segregation_energy_eV": -0.63}}, {"form": "interstitial, 1.7 Å from the plane", "r²SCAN": {"nearest_site_of_the_clean_cell_A": 1.19, "guest_to_neighbours_A": {"Si": [1.54]}, "guest_Voronoi_volume_A3": 18.5, "largest_move_of_the_host_A": 0.86, "guest_Bader_charge_e": -0.64, "guest_Hirshfeld_moment_muB": 0.02, "cell_moment_muB": 1.0, "levels": [{"eV": 0.18, "filling": 1.0, "share_on_the_guest": 0.07, "share_within_3.2_A": 0.59}, {"eV": 0.99, "filling": 0.0, "share_on_the_guest": 0.04, "share_within_3.2_A": 0.38}], "segregation_energy_eV": -0.6}}, {"form": "interstitial, 3.0 Å from the plane", "r²SCAN": {"nearest_site_of_the_clean_cell_A": 1.24, "guest_to_neighbours_A": {"Si": [1.61, 1.77]}, "guest_Voronoi_volume_A3": 22.9, "largest_move_of_the_host_A": 0.5, "guest_Bader_charge_e": -0.65, "guest_Hirshfeld_moment_muB": 0.03, "cell_moment_muB": 1.0, "levels": [{"eV": 0.52, "filling": 1.0, "share_on_the_guest": 0.1, "share_within_3.2_A": 0.48}, {"eV": 1.0, "filling": 0.0, "share_on_the_guest": 0.04, "share_within_3.2_A": 0.25}], "segregation_energy_eV": -0.42}}, {"form": "interstitial, 3.0 Å from the plane", "r²SCAN": {"nearest_site_of_the_clean_cell_A": 1.24, "guest_to_neighbours_A": {"Si": [1.59, 1.8]}, "guest_Voronoi_volume_A3": 22.9, "largest_move_of_the_host_A": 0.53, "guest_Bader_charge_e": -0.65, "guest_Hirshfeld_moment_muB": 0.03, "cell_moment_muB": 1.0, "levels": [{"eV": 0.53, "filling": 1.0, "share_on_the_guest": 0.09, "share_within_3.2_A": 0.47}, {"eV": 1.02, "filling": 0.0, "share_on_the_guest": 0.04, "share_within_3.2_A": 0.21}], "segregation_energy_eV": -0.35}}, {"form": "interstitial, 0.8 Å from the plane", "r²SCAN": {"nearest_site_of_the_clean_cell_A": 1.22, "guest_to_neighbours_A": {"Si": [1.63, 1.7]}, "guest_Voronoi_volume_A3": 22.6, "largest_move_of_the_host_A": 0.48, "guest_Bader_charge_e": -0.68, "guest_Hirshfeld_moment_muB": 0.03, "cell_moment_muB": 1.0, "levels": [{"eV": 0.66, "filling": 1.0, "share_on_the_guest": 0.1, "share_within_3.2_A": 0.51}], "segregation_energy_eV": -0.22}}], "lowest_form": {"segregation_energy_eV": {"r²SCAN": -0.69, "HSE06": -0.7, "DD-PBE0": -0.58, "PBEsol": -0.34}, "agreement": "The methods agree on the sign. In r²SCAN, HSE06, DD-PBE0 and PBEsol the boundary binds the guest. They span 0.36 eV, or 51% of the largest."}, "structure": {"about": "The lowest form at the boundary, relaxed in r²SCAN, in Å, from the guest outwards. The boundary is normal to z.", "cell": [[11.549, 9.43, 0.0], [-3.85, 9.43, 0.0], [0.0, 0.0, 31.896]], "atoms": "H 0.00 0.00 0.00; Si 1.50 -0.01 0.09; Si -2.75 -0.02 0.11; Si 1.83 2.32 0.06; Si 1.88 -1.67 -1.56; Si 1.80 -0.80 2.29; Si -2.12 2.29 0.06; Si -2.15 -1.65 -1.53; Si -0.13 -2.91 -1.21; Si -2.13 -0.80 2.26; Si -0.15 3.08 1.13; Si -0.17 -0.03 3.36; Si -0.13 -3.83 1.04; Si -0.14 2.33 3.37; Si 1.79 -3.15 2.22; Si 1.83 3.21 -2.10; Si -2.09 3.20 -2.09; Si -2.07 -3.15 2.20; Si 2.49 -0.69 -3.66; Si 1.87 1.60 -3.85; Si -2.74 -0.69 -3.64; Si -2.12 1.60 -3.84; Si 3.73 -3.06 -1.09; Si 3.74 3.17 1.14; Si 3.73 0.00 3.38; Si -0.13 4.49 -2.49; Si -3.97 -3.11 -1.13; Si -5.21 -0.03 0.12; Si -3.97 0.00 3.47; Si -0.13 2.17 -4.97; Si 5.47 -0.03 0.08; Si -0.14 -4.86 -2.52; Si 3.73 2.37 3.36; Si -0.15 5.46 1.10; Si -0.17 -0.81 5.60; Si -3.98 2.37 3.37; Si -3.97 -3.99 1.08; Si 1.79 3.12 4.47; Si -2.05 3.13 4.49; Si 5.59 -1.67 -1.57; Si 5.64 2.30 0.04; Si 5.63 -0.83 2.25; Si 1.79 -3.94 4.43; Si 4.95 -0.70 -3.66; Si -5.79 -1.66 -1.54; Si -2.06 -3.95 4.41; Si -5.83 -0.82 2.27; Si -0.13 -6.21 1.16; Si 1.88 -1.61 -5.82; Si -2.12 -1.61 -5.79; Si -0.15 -3.17 5.52; Si -5.21 -0.70 -3.65; Si 3.74 4.57 -2.52; Si -0.13 4.54 -4.83; Si 3.72 2.35 -5.08; Si 3.73 5.56 1.03; Si 3.73 -0.80 5.61; Si 5.62 3.18 -2.12; Si -0.13 -4.76 -4.86; Si -3.97 -4.99 -2.50; Si 1.79 6.25 2.19; Si -3.97 2.35 -5.08; Si 1.78 -0.01 6.67; Si -2.01 -6.26 -2.10; Si -3.96 -0.80 5.67; Si 5.58 1.59 -3.86; Si -0.14 -0.90 -6.91; Si -5.88 -3.18 2.20; Si -2.05 0.00 6.81; Si 1.80 5.47 4.40; Si -0.13 1.44 -7.15; Si 1.79 2.34 6.69; Si 1.83 -3.97 -5.88; Si 3.73 -3.16 5.51; Si -2.08 -3.97 -5.88; Si -2.06 2.35 6.72; Si -1.98 -7.16 0.06; Si -3.97 -3.16 5.52; Si -3.95 -6.38 1.13; Si 3.75 6.52 -1.20; Si 3.73 4.67 -4.87; Si 5.66 3.13 4.48; Si -3.97 -4.91 -4.84; Si -2.06 -6.30 4.48; Si 3.74 -0.88 -7.07; Si -3.96 -0.88 -7.07; Si 5.58 -1.61 -5.80; Si 1.77 5.45 -5.88; Si 3.73 1.47 -7.21; Si 7.59 -0.04 3.33; Si -3.97 1.47 -7.21; Si -5.90 -3.95 4.42; Si -5.82 -1.61 -5.81; Si -0.12 3.11 7.83; Si -0.15 -3.96 7.73; Si 1.78 2.28 -8.23; Si -2.04 2.29 -8.23; Si 5.65 0.00 6.76; Si -3.98 -7.11 3.37; Si -5.92 -0.01 6.70; Si -1.97 -7.85 -3.86; Si 5.65 2.35 6.71; Si 1.79 -0.80 8.88; Si 3.71 6.26 5.52; Si 3.71 3.10 7.83; Si -5.86 -3.98 -5.89; Si -2.05 -0.77 9.06; Si -0.15 -1.67 -9.17; Si -0.11 5.47 7.71; Si 1.79 -3.15 8.74; Si 1.79 4.65 -8.12; Si -3.97 -3.96 7.72; Si -2.06 -3.10 8.80; Si 1.81 -4.77 -8.12; Si -2.06 -4.78 -8.12; Si -3.97 -7.27 -4.98; Si -2.06 -7.09 6.70; Si -0.14 -6.33 7.84; Si -0.13 -4.02 -9.24; Si 3.75 -1.66 -9.28; Si -0.05 -0.07 10.16; Si 3.70 5.47 7.72; Si -3.95 -1.66 -9.28; Si 5.66 2.28 -8.23; Si -0.10 2.30 10.07; Si 1.78 -0.88 -10.29; Si -2.03 -0.86 -10.40; Si 5.65 -0.77 9.03; Si 1.79 1.48 -10.43; Si -5.92 -0.81 8.90; Si -0.12 5.42 -9.26; Si -2.04 1.50 -10.44; Si 3.64 -0.07 10.14; Si -3.97 -6.32 7.84; Si -3.97 -4.01 -9.26; Si 3.71 8.62 5.58; Si -4.06 -0.07 10.16; Si 5.66 4.65 -8.13; Si 3.69 2.29 10.07; Si 1.79 6.32 8.79; Si -5.91 -3.15 8.75; Si -4.01 2.30 10.08; Si -2.06 -7.15 -8.23; Si 3.72 5.40 -9.24; Si -3.98 -8.00 -7.16; Si 3.72 8.53 -6.91; Si -2.05 3.08 11.09; Si 1.80 3.23 11.11; Si 1.80 -4.03 10.87; Si -0.12 2.28 -11.55; Si -2.06 -3.84 10.98; Si 5.67 -0.86 -10.40; Si -5.92 -0.88 -10.29; Si 5.66 1.50 -10.44; Si 3.72 2.27 -11.53; Si 0.57 -0.98 12.30; Si -0.12 4.63 -11.48; Si -3.98 2.27 -11.53; Si -0.14 -4.80 -11.47; Si 1.79 5.59 10.98; Si -0.05 -3.27 12.10; Si 3.70 7.75 -9.18; Si 3.03 -0.98 12.30; Si 1.78 -1.68 -12.49; Si 5.64 3.08 11.09; Si -2.06 -6.20 11.12; Si 3.71 4.63 -11.47; Si -2.04 -1.64 -12.66; Si -3.95 -7.13 10.08; Si -5.91 -4.03 10.87; Si 3.64 -3.27 12.10; Si -3.97 -4.80 -11.48; Si -4.06 -3.27 12.10; Si -4.68 -0.98 12.31; Si -2.06 -7.95 -10.43; Si 1.79 -4.05 -12.58; Si -2.05 -3.99 -12.59; Si -0.05 -0.86 -13.71; Si 1.80 5.44 -12.59; Si -0.10 1.49 -13.76; Si -5.92 -1.68 -12.49; Si -2.05 3.15 13.44; Si 5.65 -1.64 -12.66; Si 1.80 3.31 13.45; Si 3.80 6.16 12.10; Si -3.97 -7.15 -11.55; Si 3.64 -0.86 -13.68; Si -7.14 -0.98 12.31; Si -4.06 -0.86 -13.68; Si 3.69 1.49 -13.74; Si 3.78 9.36 10.16; Si -4.00 1.49 -13.74; Si -0.02 -0.02 14.41; Si -5.91 -4.05 -12.58; Si -0.18 4.56 13.85; Si -0.08 -4.87 13.85; Si 3.62 -0.03 14.41; Si 5.64 3.15 13.44; Si -2.05 -6.12 13.45; Si -2.05 1.19 14.77; Si -4.08 -0.03 14.42; Si 1.80 1.43 14.82; Si 3.77 4.56 13.85; Si 1.80 2.34 -14.88; Si -2.06 2.15 -14.90; Si -4.03 -4.87 13.86; Si -2.06 4.53 -14.79; Si 1.80 4.74 -14.83; Si -2.05 -4.69 -14.83; Si 5.64 1.19 14.77; Si 0.57 -1.66 -15.85; Si -5.90 1.43 14.82; Si 5.64 2.15 -14.90; Si 3.03 -1.66 -15.84; Si -3.95 -7.94 -13.76; Si -0.06 -3.95 -15.89; Si 5.64 4.53 -14.79; Si -4.67 -1.65 -15.84; Si 3.80 8.57 -13.70; Si -2.05 -7.09 -14.88; Si -0.20 5.48 -15.89; Si -4.05 -3.95 -15.89; Si 3.79 5.48 -15.89; Si 3.83 9.41 14.41; Si 4.42 7.77 -15.85"}, "run_times": ["relaxations with the learned potential PET-MAD, which propose the guest's sites, 2 runs (216 to 224 atoms): 301 to 483 s each on 16 vCPUs (AMD EPYC, Intel Xeon).", "r²SCAN relaxation (216 atoms): 120 s on 8 vCPUs (AMD EPYC).", "r²SCAN relaxation, 13 runs (217 to 225 atoms): 174 to 3,960 s each on 16 vCPUs (AMD EPYC, Intel Xeon, Intel Xeon 6975P-C).", "r²SCAN relaxation, 27 runs (217 to 225 atoms): 11 to 79 s each on one H100.", "r²SCAN single point, with a search for lower electronic states, in the DFT code, 2 runs (216 to 224 atoms): 274 to 346 s each on 16 vCPUs (AMD EPYC, Intel Xeon).", "r²SCAN single point, with a search for lower electronic states, in the DFT code, 8 runs (217 to 225 atoms): 26 to 34 s each on one H100.", "r²SCAN band edges of the perfect crystal (2 atoms): 3 s on 16 vCPUs (AMD EPYC).", "HSE06 stresses of the perfect crystal, for its lattice, in the DFT code (2 atoms): 7 s on 16 vCPUs (AMD EPYC).", "HSE06 single point, with a search for lower electronic states, in the DFT code, 4 runs (216 to 225 atoms): 44 to 52 s each on one H100.", "HSE06 band edges of the perfect crystal (2 atoms): 5 s on 16 vCPUs (AMD EPYC).", "r²SCAN electronic permittivity of the perfect crystal (2 atoms): 3 s on 16 vCPUs (AMD EPYC).", "DD-PBE0 stresses of the perfect crystal, for its lattice, in the DFT code (2 atoms): 12 s on 16 vCPUs (AMD EPYC).", "DD-PBE0 single point, with a search for lower electronic states, in the DFT code, 4 runs (216 to 225 atoms): 51 to 66 s each on one H100.", "DD-PBE0 band edges of the perfect crystal (2 atoms): 6 s on 16 vCPUs (AMD EPYC).", "PBEsol stresses of the perfect crystal, for its lattice, in the DFT code (2 atoms): 3 s on 16 vCPUs (AMD EPYC).", "PBEsol single point, with a search for lower electronic states, in the DFT code, 4 runs (216 to 225 atoms): 12 to 26 s each on one H100.", "PBEsol band edges of the perfect crystal (2 atoms): 3 s on 16 vCPUs (AMD EPYC)."]}